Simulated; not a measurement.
{"formula": "GeSe2", "space_group": "I-42d", "property": "a dopant's or impurity's charge states, levels and formation energy", "of": {"defect": "Hf on Ge's site"}, "series": ["Guests on Ge's site in GeSe2 (I-42d)", "Hf on Ge's site in different crystals"], "results": {"r²SCAN+rVV10": {"method": {"name": "r²SCAN+rVV10 supercell at one k-point, searched from several starting structures in PBEsol, corrected for its size, and set against HSE06's band edges, with the energies of the states that are stable or nearly so from a larger supercell of 96 atoms", "program": "VASP 6.6.1 for the supercells and the alignment of the band edges, and our DFT code for the host's permittivities, gap in HSE06 and competing phases, with our own scripts for the search, the relaxations and the size correction", "known_error": "As it's run here, against 33 measured levels of 4d and 5d metals on a site (21 in Si or Ge), this method was 0.18 eV off on average, or 14% of the gap (35% at worst), and mostly too high, where guessing mid-gap is 26% off. Any that it didn't find in the gap (5) count as at its edge. That passed our mark. The tests of the method as it's run here weren't blind: the calculation, and our rules for which values count, were refined after results on those cases had been seen, though nothing was fitted to them. Formation energies were checked only for 8 interstitial 3d metals in Si, and were 0.43 eV (16%) from measured ones on average, and mostly too low.", "formation_energies": "They are VASP's, all raised by 0.04 eV, which is our DFT code's difference from it on single points at a charge of 0, each with its own elements. That is because VASP's PAW files here are lighter."}, "values": {"host_band_gap_in_HSE06_eV": 2.38, "stable_charges": [0, -2], "further_charges_may_be_stable": true, "transition_levels": [{"charges": "0/-2", "above_valence_band_eV": 1.73, "below_conduction_band_eV": 0.64}], "formation_energy_with_fermi_level_at_valence_band_top_eV": {"+2": 1.87, "0": 1.5, "-1": 3.44, "-2": 4.97, "-3": 7.92}, "formation_energy_with_fermi_level_in_mid_gap_eV": 1.5, "growth_for_these_energies": {"favours_the_defect": "most", "chemical_potentials_from_elements_at_0_K_eV": {"Hf": -3.79, "Ge": -0.06}, "in_equilibrium_with": ["solid HfSe₂ from the Materials Project"]}}, "bader_charges": {"method": "Bader's partition of r²SCAN+rVV10's density in our DFT code, on VASP's structures and spins, in units of e. They are usually much smaller than formal charges.", "by_the_cell's_charge": {"0": {"guest": 1.99, "atom_that_it_replaces": 1.01, "nearest_neighbours": [{"element": "Se", "count": 4, "mean_charge": -0.76, "in_the_perfect_crystal": -0.5}]}, "−2": {"guest": 2.0, "atom_that_it_replaces": 1.01, "nearest_neighbours": [{"element": "Se", "count": 5, "mean_charge": -0.76, "in_the_perfect_crystal": -0.5}]}}}, "second_code": {"method": "Our DFT code repeated the stable states in r²SCAN+rVV10 as single points on VASP's structures and spins, with its own PAW files and its own energies of the elements. It then searched each for a lower electronic state, with the spin free and the atoms held. The structures, the band edges, any change in a larger supercell and any hydrogen-like estimate are taken from the first calculation, so those aren't checked.", "levels_above_valence_band": {"(0/−2)": {"VASP_eV": 1.73, "dft_eV": 1.72, "difference_as_percent_of_the_gap": -0.3}}, "formation_energy_from_the_elements_in_mid_gap": {"VASP_eV": -2.26, "dft_eV": -2.22, "difference_as_percent": 1.6}, "search_by_charge": {"0": "It found no state more than 0.05 eV lower.", "−2": "It found no state more than 0.05 eV lower."}}}, "HSE06": {"method": {"name": "HSE06 supercell at one k-point, with the atoms relaxed from where r²SCAN+rVV10 left them after a search in PBEsol, and corrected for its size, with r²SCAN+rVV10's changes of energy in a larger supercell of 96 atoms", "program": "Our DFT code, after the semilocal runs in VASP 6.6.1, with our own scripts for the search, the relaxations and the size correction", "known_error": "As it's run here, against 33 measured levels of 4d and 5d metals on a site (21 in Si or Ge), this method was 0.12 eV off on average, or 10% of the gap (32% at worst), and mostly too high, where guessing mid-gap is 26% off. Any that it didn't find in the gap (6) count as at its edge. That passed our mark. The tests of the method as it's run here weren't blind: the calculation, and our rules for which values count, were refined after results on those cases had been seen, though nothing was fitted to them."}, "values": {"host_band_gap_eV": 2.45, "stable_charges": [0, -2], "further_charges_may_be_stable": true, "transition_levels": [{"charges": "0/-2", "above_valence_band_eV": 1.81, "below_conduction_band_eV": 0.63}]}}, "DD-RSH-CAM": {"method": {"name": "DD-RSH-CAM supercell at one k-point, with the atoms relaxed from where r²SCAN+rVV10 left them after a search in PBEsol, and corrected for its size, with r²SCAN+rVV10's changes of energy in a larger supercell of 96 atoms", "program": "Our DFT code, after the semilocal runs in VASP 6.6.1, with our own scripts for the search, the relaxations and the size correction", "known_error": "As it's run here, against 31 measured levels of 4d and 5d metals on a site (21 in Si or Ge), this method was 0.17 eV off on average, or 13% of the gap (32% at worst), and mostly too high, where guessing mid-gap is 25% off. Any that it didn't find in the gap (6) count as at its edge. That passed our mark. It gave no value for 2 more. The tests of the method as it's run here weren't blind: the calculation, and our rules for which values count, were refined after results on those cases had been seen, though nothing was fitted to them."}, "values": {"host_band_gap_eV": 2.85, "stable_charges": [2, 0, -2], "further_charges_may_be_stable": true, "transition_levels": [{"charges": "+2/0", "above_valence_band_eV": 0.08, "below_conduction_band_eV": 2.77}, {"charges": "0/-2", "above_valence_band_eV": 2.06, "below_conduction_band_eV": 0.79}]}}}, "formation_energy_from_the_elements_in_mid_gap": {"about": "The guest comes from its element at 0 K, and any atom that it replaces returns to its own, so no compound limits their chemical potentials. The Fermi level is in the middle of HSE06's gap, and each method has its own lowest charge there. The elements have r²SCAN's structures and magnetic orders in each method, but for weak moments and moves worth under 0.05 eV, and any change that r²SCAN found in a larger supercell is added in each. Unless it's noted otherwise, the r²SCAN and rev-vdW-DF2 values are VASP's, shifted by our DFT code's difference from it on single points in r²SCAN. The HSE06 value comes from the same code and supercells as its levels, with no dispersion forces. The rev-vdW-DF2 value comes from single points in VASP on r²SCAN's structures and spins, at each charge within 0.5 eV of the lowest in r²SCAN. HSE06's and rev-vdW-DF2's formation energies haven't been checked against measurements. HSE06's value rests on elemental Hf, and a hybrid is poorly suited to a metal with partly filled d bands.", "r²SCAN+rVV10": {"program": "VASP, shifted towards our DFT code", "charge": 0, "energy_eV": -2.22}, "HSE06": {"program": "our DFT code", "charge": 0, "energy_eV": -2.12, "by_charge_with_fermi_level_at_valence_band_top_eV": {"0": -2.12, "−2": 1.5}}, "rev-vdW-DF2": {"program": "VASP, shifted towards our DFT code", "charge": 0, "energy_eV": -1.87}, "agreement": {"on_the_sign": "they agree", "spread_eV": 0.35, "spread_as_percent_of_the_mean_size": 17}}, "explaining_quantities": {"about": "These are for the first supercell, and the charges that came out stable, except those whose energy is only an estimate. Each functional relaxes from the last one's structure, and stops once it's predicted to gain under 8 meV more (16 in r²SCAN, after its first step), so distances may be a few hundredths of an Å off its own minimum, or still the last one's. One k-point can split bonds that should be equal, by as much as 6% for a soft centre in a narrow gap, and so a splitting of that size doesn't show a real distortion. A guest's move off its site may be false too. Orbitals are Kohn–Sham ones at the supercell's one k-point, which misses the band edges, and count from that functional's own valence-band top with no correction for the cell's charge, so they aren't transition levels. The nearest atoms needn't all be bonded.", "host_band_edges_on_r²SCAN+rVV10's_structure_with_the_mean_potentials_aligned": {"r²SCAN+rVV10": {"valence_band_top_eV": 0.0, "conduction_band_bottom_eV": 1.8}, "HSE06": {"valence_band_top_eV": -0.28, "conduction_band_bottom_eV": 2.09}}, "host_static_permittivity_in_r²SCAN_principal_values": [9.4, 9.4, 10.5], "r²SCAN+rVV10": {"moments_and_shares": "within VASP's atomic spheres", "nearest_atoms_of_the_replaced_atom_Å": {"Se": [2.37, 2.37, 2.37, 2.37]}, "by_charge": {"0": {"nearest_atoms_Å": {"Se": [2.52, 2.52, 2.52, 2.52]}, "guest_off_its_site_Å": 0.01, "largest_move_of_a_host_atom_Å": 0.18, "the_cell's_moment_μB": 0, "highest_filled_orbital": {"eV": -0.15, "percent_on_the_guest": 1}, "lowest_empty_orbital": {"eV": 1.74, "percent_on_the_guest": 31}}, "-2": {"nearest_atoms_Å": {"Se": [2.56, 2.57, 2.6, 2.6, 2.66]}, "guest_off_its_site_Å": 0.39, "largest_move_of_a_host_atom_Å": 1.18, "the_cell's_moment_μB": 0, "highest_filled_orbital": {"eV": 0.53, "percent_on_the_guest": 4}, "lowest_empty_orbital": {"eV": 1.96, "percent_on_the_guest": 21}}}}, "HSE06": {"moments_and_shares": "Hirshfeld's and Voronoi's, in our DFT code", "nearest_atoms_of_the_replaced_atom_Å": {"Se": [2.36, 2.36, 2.36, 2.36]}, "by_charge": {"0": {"nearest_atoms_Å": {"Se": [2.52, 2.52, 2.52, 2.52]}, "guest_off_its_site_Å": 0.01, "largest_move_of_a_host_atom_Å": 0.19, "the_cell's_moment_μB": 0, "highest_filled_orbital": {"eV": -0.17, "percent_on_the_guest": 1}, "lowest_empty_orbital": {"eV": 2.33, "percent_on_the_guest": 25}}, "-2": {"nearest_atoms_Å": {"Se": [2.56, 2.58, 2.59, 2.6, 2.65]}, "guest_off_its_site_Å": 0.39, "largest_move_of_a_host_atom_Å": 1.18, "the_cell's_moment_μB": 0, "highest_filled_orbital": {"eV": 0.63, "percent_on_the_guest": 3}, "lowest_empty_orbital": {"eV": 2.56, "percent_on_the_guest": 18}}}}, "DD-RSH-CAM": {"moments_and_shares": "Hirshfeld's and Voronoi's, in our DFT code", "nearest_atoms_of_the_replaced_atom_Å": {"Se": [2.36, 2.36, 2.36, 2.36]}, "by_charge": {"+2": {"nearest_atoms_Å": {"Se": [2.56, 2.56, 2.68, 2.68, 2.9, 2.92]}, "guest_off_its_site_Å": 1.86, "largest_move_of_a_host_atom_Å": 0.95, "the_cell's_moment_μB": 0, "highest_filled_orbital": {"eV": -0.03, "percent_on_the_guest": 2}, "lowest_empty_orbital": {"eV": 2.35, "percent_on_the_guest": 12}}, "0": {"nearest_atoms_Å": {"Se": [2.52, 2.52, 2.52, 2.52]}, "guest_off_its_site_Å": 0.01, "largest_move_of_a_host_atom_Å": 0.19, "the_cell's_moment_μB": 0, "highest_filled_orbital": {"eV": -0.18, "percent_on_the_guest": 1}, "lowest_empty_orbital": {"eV": 2.72, "percent_on_the_guest": 26}}, "-2": {"nearest_atoms_Å": {"Se": [2.56, 2.57, 2.59, 2.6, 2.66]}, "guest_off_its_site_Å": 0.39, "largest_move_of_a_host_atom_Å": 1.19, "the_cell's_moment_μB": 0, "highest_filled_orbital": {"eV": 0.71, "percent_on_the_guest": 3}, "lowest_empty_orbital": {"eV": 2.97, "percent_on_the_guest": 20}}}}}, "structure": {"host": {"relaxed_in": "r²SCAN+rVV10", "relaxed_by": "our DFT code", "cell": {"a": 5.793, "c": 9.642}, "sites": [["Ge", "4a", 0, 0, 0], ["Se", "8d", 0.2477, 0.25, 0.125]], "starting_structure": "a calculated one from the Materials Project"}, "defect_in_r²SCAN+rVV10": {"supercell_vectors_Å": [[-11.586, 0.0, 0.0], [0.0, -11.586, 0.0], [-5.793, -5.793, 9.642]], "the_16_nearest_atoms_from_the_guest_by_charge_Å": {"0": [["Se", 1.6, -1.52, -1.23], ["Se", -1.55, 1.55, -1.25], ["Se", -1.55, -1.58, 1.22], ["Se", 1.53, 1.59, 1.23], ["Ge", -0.06, -2.96, 2.42], ["Ge", -2.96, 0.08, -2.44], ["Ge", 0.04, 2.97, 2.43], ["Ge", 2.97, -0.03, -2.44], ["Se", 1.4, -1.46, 3.54], ["Se", -1.4, 1.48, 3.58], ["Se", -1.48, -1.39, -3.58], ["Se", 1.47, 1.42, -3.58], ["Se", 1.41, -4.36, 1.2], ["Se", -4.35, -1.4, -1.23], ["Se", -1.43, 4.36, 1.2], ["Se", -1.45, -4.35, -1.25]], "-2": [["Se", -1.46, 1.4, -1.57], ["Se", 1.89, 1.69, 0.42], ["Se", 1.59, -1.53, -1.38], ["Se", -1.46, -2.05, 0.64], ["Se", -0.82, 0.7, 2.42], ["Ge", 0.36, 2.64, 1.91], ["Ge", -0.02, -3.19, 2.06], ["Se", 1.46, -1.67, 3.18], ["Ge", -2.84, -0.1, -2.71], ["Ge", 3.04, -0.2, -2.65], ["Se", 1.58, 1.31, -3.81], ["Se", -1.4, -1.6, -3.85], ["Se", -1.26, 4.14, 0.94], ["Se", -4.27, 1.36, 1.02], ["Se", -4.26, -1.53, -1.47], ["Se", 4.47, -1.55, 0.91]]}}}, "notes": {"on all the methods": ["Charges from +2 to −3 were calculated, in a supercell of 48 atoms whose images lie 11.6 Å apart. There, at one mean-value k-point, away from Γ, VASP relaxed 69 defect structures with PBEsol, and then, with r²SCAN+rVV10, the best at each charge that the defect held. A relaxation stops, often at its first step in the second functional, once it is predicted to gain under 4 meV more in the first or 8 meV in the second (16 after its first step), and that gain is counted. One that runs out of steps may have up to 50 meV left. The size correction (after Kumagai and Oba) uses a static permittivity of 9.4 to 10.5 by axis. Of the structures in PBEsol, 40 began from random distortions, at charges of +2, 0, −1 and −2, and twelve of these came to no usable end. Where PBEsol left other forms near the best there, the lowest few were relaxed in r²SCAN+rVV10 too. Last, five in PBEsol began from the best structure of a nearby charge. That stage found no clearly lower state that is counted. Since the first supercell's size can decide between close structures, one more of them, at a charge of −2, was relaxed in r²SCAN+rVV10 in a larger one too. No clearly lower state came of that.", "An electron that might trap itself beside it wasn't sought.", "Only the nearest neighbours are listed, so longer bonds may be left out.", "Every value leaves out spin–orbit coupling, which in r²SCAN+rVV10 narrows the host's gap by 0.06 eV (4%). It is strong in the 5d shell of Hf, so any level or spin that involves that shell is less sure.", "The host was relaxed with its symmetry kept. On a coarser k-mesh that both codes took, VASP's gap with the supercell's PAW files differs from our DFT code's in HSE06 by +0.000 eV (+0.0%), and in DD-RSH-CAM by −0.019 eV (−0.7%).", "DD-RSH-CAM's share of exact exchange comes from the electronic permittivity in r²SCAN, and wasn't made self-consistent. Fitted to the screening in the random-phase approximation on r²SCAN's bands, its inverse range is 1.19 Å⁻¹.", "The search can still miss a lower structure. In 91 settled defects of a random sample, twelve further random starting structures at each charge that they held lowered the least energy at some Fermi level by over 0.1 eV in 11, in r²SCAN's first supercell. The median of those falls was 0.4 eV (17% of the gap), and the largest 1.9 eV. Counting unstable charges too, 27 of 424 states fell by over 0.1 eV. This record's values include no such further random structures.", "To scale any error here, 0.1 eV is 4.2% of this crystal's gap in HSE06. The tests and other runs of ours that the methods' notes cite mostly used earlier builds of the programs."], "on r²SCAN+rVV10": ["Aligned by the mean electrostatic potential, HSE06's valence-band top lies 0.28 eV below r²SCAN+rVV10's, and its conduction-band bottom 0.29 eV above r²SCAN+rVV10's, whose gap is 1.80 eV with the supercell's settings. Unless it is said below, a deep level stays put while those edges move, so its depth changes by that edge's shift.", "With r²SCAN+rVV10, VASP also relaxed the states that are stable or nearly so in a larger supercell, of 96 atoms whose images lie 15.1 Å apart, and corrected them likewise. That changed their energies by −0.01 eV at 0, −0.07 eV at −1 and −0.02 eV at −2. The results include those changes, while the structures and the relaxation that follows a capture are the first cell's. Any other charge takes the change of the nearest one that was repeated. Counting from the valence-band top, the first cell alone gave (0/−2) at 1.74 eV.", "The level (0/−2) takes more than one electron at once (negative U), and there the charge −1 lies 0.20 eV higher. No positive state was found to be stable in the gap (though the crossing (+2/0) lies only 0.18 eV inside the valence band).", "At a charge of 0, it has 4 Se at 2.52 Å, where Ge had 4 Se at 2.37 Å. At a charge of −2, it has 5 Se at 2.56 to 2.66 Å, where Ge had 4 Se at 2.37 Å, and lies 0.4 Å off the site, and one Se atom has moved 1.2 Å towards the defect's site.", "At a charge of +2 it or the atoms near it can rearrange, but the best such structure that was found misses being stable by 0.36 eV where it comes nearest: it has 6 Se at 2.56 to 2.91 Å, where Ge had 4 Se at 2.37 Å, and lies 1.9 Å off the site, and 2 Se atoms have moved 0.9 to 1.0 Å towards the defect's site, and two Se have formed a bond of 2.42 Å.", "Of that relaxation, 0.04 eV is the correction for the cell's size, mostly for the ions' polarisation beyond it. The motion and its forces are only those within the cell. By the forces that set off that motion, the phonons' mean energy is 19 meV, and so the Huang–Rhys factor is 23. That makes the band 0.21 eV wide at half its height in the cold, and 0.36 eV at 300 K. The two states' parabolas cross 0.73 eV up, which is the classical barrier to capture without light. Any error in HSE06's gap passes into these energies. That isn't among the levels above, since the state at a charge of −1 misses being stable by 0.20 eV where it comes nearest. In that state, with one unpaired electron and 66% of the atoms' spin on one Ge and three Se, it has 5 Se at 2.54 to 2.81 Å, where Ge had 4 Se at 2.37 Å, and lies 0.6 Å off the site, and one Se atom has moved 0.8 Å towards the defect's site. Stiff modes rule the phonons' mean energy, so the Huang–Rhys factor is a lower bound. This isn't the light of a transition within Hf's own d or f shells, which wasn't calculated. In our tests of an earlier version of this method in GaN, emission peaks were 0.15 to 0.9 eV too low, or 4 to 26% of its gap.", "At a charge of 0 at least one starting structure didn't settle, or moved atoms too far out for this cell, and is left out. Where Hf has a partly filled d or f shell, its levels are less sure, since r²SCAN misplaces such a shell. The search stops at a charge of −3, though the defect may have room for more electrons. So a level may be missing, and the formation energy too high where the Fermi level is high. Runs beyond it were made, but some didn't settle or moved atoms too far out for this cell.", "With the Fermi level at the valence-band top, the formation energy is 2.84 eV at a charge of +1. By these runs that charge is never stable, and in a larger cell the defect may not keep it.", "At a charge of −3, where it isn't stable, the last carriers may be the band's own, which only so small a cell holds near the defect.", "The chemical potentials rest on energies at 0 K in r²SCAN+rVV10, by our DFT code, of the elements, the host and any competing phases, each relaxed within its symmetry and searched for lower magnetic states in small cells. Those phases were picked from lists of known and predicted crystals by earlier calculations and learned potentials' estimates, so one may have been missed. Unmeasured cells that seem to be only the host with a little of the guest weren't counted.", "The formation energy depends only on the difference between the two chemical potentials, and other pairs may give the same."], "on HSE06": ["Our DFT code then relaxed the perfect cell and six of the defect's structures in HSE06, on the same lattice but without dispersion forces. The perfect cell's atoms moved by up to 0.02 Å, which gained 0.05 eV, and the defect's structures were given the same moves beforehand. The valence-band top and the gap of 2.44 eV are HSE06's by our DFT code for the crystal's own cell, whose atoms were relaxed likewise, but on a k-mesh and with its symmetry kept. That widened the gap by 0.07 eV.", "At each structure's end our DFT code searched for a lower electronic state, with the net spin free. The atoms were held in that search, so it can miss a state that is lower only once they have moved. For the states that count it found none more than 0.03 eV lower.", "With r²SCAN+rVV10, VASP also relaxed the states that are stable or nearly so in a larger supercell, of 96 atoms whose images lie 15.1 Å apart, and corrected them likewise. That changed their energies by −0.01 eV at 0, −0.07 eV at −1 and −0.02 eV at −2. HSE06 wasn't run in that cell, and its energies at those charges are given the same changes. Any other charge takes the change of the nearest one that was repeated.", "As the Fermi level rises through the gap, the defect's charge goes from 0 to −2. (0/−2) lies 1.81 eV above the valence-band top and 0.63 eV below the conduction-band bottom. It takes more than one electron at once (negative U), and there the charge −1 lies 0.27 eV higher. No positive state was found to be stable in the gap (though the crossing (+2/0) lies only 0.10 eV inside the valence band).", "Counting from the valence-band top, the study from r²SCAN+rVV10's energies, in HSE06's gap of 2.38 eV on r²SCAN's structure, has (0/−2) at 1.73 eV.", "At a charge of 0, it has 4 Se at 2.52 Å, where Ge had 4 Se at 2.36 Å. At a charge of −2, it has 5 Se at 2.56 to 2.65 Å, where Ge had 4 Se at 2.36 Å, and lies 0.4 Å off the site, and one Se atom has moved 1.2 Å towards the defect's site.", "At a charge of +2 it can rearrange, but the best such structure that was found misses being stable by 0.20 eV where it comes nearest: it has 6 Se at 2.56 to 2.91 Å, where Ge had 4 Se at 2.36 Å, and lies 1.9 Å off the site, and 2 Se atoms have moved 0.9 to 1.0 Å towards the defect's site, and two Se have formed a bond of 2.38 Å.", "The defect's own relaxation in HSE06 gained 0.03 eV at +2, 0.05 eV at +1, 0.01 eV at 0, 0.02 eV at −1, 0.02 eV at −2 and 0.02 eV at −3.", "The following capture's numbers are only for information, and aren't settled, since one of its two states isn't counted as stable. At a charge of −2 the defect can capture a hole from the valence-band top, which frees 1.55 eV. The atoms then move, by 7.2 amu^½ Å in mass-weighted distance, and give 0.45 eV to phonons, so the emission peaks at 1.10 eV. Of that relaxation, 0.04 eV is the correction for the cell's size, mostly for the ions' polarisation beyond it. The motion and its forces are only those within the cell. By the forces that set off that motion, the phonons' mean energy is 20 meV, and so the Huang–Rhys factor is 23. That makes the band 0.22 eV wide at half its height in the cold, and 0.37 eV at 300 K. The two states' parabolas cross 0.68 eV up, which is the classical barrier to capture without light. Any error in HSE06's gap passes into these energies. This capture is at the level (−1/−2), 1.55 eV above the valence-band top and 0.90 eV below the conduction-band bottom. That isn't among the levels above, since the state at a charge of −1 misses being stable by 0.27 eV where it comes nearest. In that state, with one unpaired electron and 76% of the atoms' spin on one Ge and four Se, it has 5 Se at 2.54 to 2.81 Å, where Ge had 4 Se at 2.36 Å, and lies 0.6 Å off the site, and one Se atom has moved 0.8 Å towards the defect's site.", "At a charge of 0 at least one starting structure didn't settle, or moved atoms too far out for this cell, and is left out. Where Hf has a partly filled d or f shell, its levels are less sure, since its starting structures and spins come from semilocal functionals, and a hybrid too can misplace such a shell. The search stops at a charge of −3, though the defect may have room for more electrons. So a level may be missing where the Fermi level is high. Runs beyond it were made, but some didn't settle or moved atoms too far out for this cell.", "HSE06 often makes so wide a gap too narrow, by a few tenths of an eV or, in the widest, by over 2 eV, so levels may lie further from one edge or both than is given, and one just inside the true gap may be missed."], "on DD-RSH-CAM": ["Our DFT code then relaxed the perfect cell and six of the defect's structures in DD-RSH-CAM, on the same lattice but without dispersion forces. The perfect cell's atoms moved by up to 0.02 Å, which gained 0.07 eV, and the defect's structures were given the same moves beforehand. The valence-band top and the gap of 2.85 eV are DD-RSH-CAM's by our DFT code for the crystal's own cell, whose atoms were relaxed likewise, but on a k-mesh and with its symmetry kept. That widened the gap by 0.09 eV. DD-RSH-CAM's share of exact exchange falls from 100% at short range to 14% at long range, which is the inverse of the crystal's electronic permittivity, and is half way between at 0.4 Å.", "At each structure's end our DFT code searched for a lower electronic state, with the net spin free. The atoms were held in that search, so it can miss a state that is lower only once they have moved. For the states that count it found none more than 0.03 eV lower.", "With r²SCAN+rVV10, VASP also relaxed the states that are stable or nearly so in a larger supercell, of 96 atoms whose images lie 15.1 Å apart, and corrected them likewise. That changed their energies by −0.01 eV at 0, −0.07 eV at −1 and −0.02 eV at −2. DD-RSH-CAM wasn't run in that cell, and its energies at those charges are given the same changes. Any other charge takes the change of the nearest one that was repeated.", "As the Fermi level rises through the gap, the defect's charge goes from +2 to 0, then −2. (+2/0) lies 0.08 eV above the valence-band top and 2.77 eV below the conduction-band bottom. It takes more than one electron at once (negative U), and there the charge +1 lies 1.19 eV higher. (0/−2) lies 2.06 eV above the valence-band top and 0.79 eV below the conduction-band bottom. It takes more than one electron at once (negative U), and there the charge −1 lies 0.28 eV higher.", "Counting from the valence-band top, the study from r²SCAN+rVV10's energies, in HSE06's gap of 2.4 eV, has (0/−2) at 1.73 eV. That puts (0/−2) 0.64 eV below HSE06's conduction-band bottom.", "At a charge of 0, it has 4 Se at 2.52 Å, where Ge had 4 Se at 2.36 Å. At a charge of +2, it has 6 Se at 2.56 to 2.92 Å, where Ge had 4 Se at 2.36 Å, and lies 1.9 Å off the site, and 2 Se atoms have moved 0.9 to 1.0 Å towards the defect's site, and two Se have formed a bond of 2.37 Å. At a charge of −2, it has 5 Se at 2.56 to 2.66 Å, where Ge had 4 Se at 2.36 Å, and lies 0.4 Å off the site, and one Se atom has moved 1.2 Å towards the defect's site.", "The defect's own relaxation in DD-RSH-CAM gained 0.03 eV at +2, 0.05 eV at +1, 0.01 eV at 0, 0.01 eV at −1, 0.02 eV at −2 and 0.03 eV at −3.", "The following capture's numbers are only for information, and aren't settled, since one of its two states isn't counted as stable. At a charge of −2 the defect can capture a hole from the valence-band top, which frees 1.79 eV. The atoms then move, by 7.2 amu^½ Å in mass-weighted distance, and give 0.45 eV to phonons, so the emission peaks at 1.33 eV. Of that relaxation, 0.04 eV is the correction for the cell's size, mostly for the ions' polarisation beyond it. The motion and its forces are only those within the cell. By the forces that set off that motion, the phonons' mean energy is 20 meV, and so the Huang–Rhys factor is 22. That makes the band 0.23 eV wide at half its height in the cold, and 0.37 eV at 300 K. The two states' parabolas cross 0.98 eV up, which is the classical barrier to capture without light. Any error in DD-RSH-CAM's gap passes into these energies. This capture is at the level (−1/−2), 1.79 eV above the valence-band top and 1.07 eV below the conduction-band bottom. That isn't among the levels above, since the state at a charge of −1 misses being stable by 0.28 eV where it comes nearest. In that state, with one unpaired electron and 66% of the atoms' spin on one Ge and three Se, it has 5 Se at 2.54 to 2.81 Å, where Ge had 4 Se at 2.36 Å, and lies 0.6 Å off the site, and one Se atom has moved 0.8 Å towards the defect's site.", "At a charge of 0 at least one starting structure didn't settle, or moved atoms too far out for this cell, and is left out. Where Hf has a partly filled d or f shell, its levels are less sure, since its starting structures and spins come from semilocal functionals, and a hybrid too can misplace such a shell. That near the valence-band top, and at so high a charge, (+2/0) may not lie in the gap at all, given the error of the correction for the cell's size. The search stops at a charge of −3, though the defect may have room for more electrons. So a level may be missing where the Fermi level is high. Runs beyond it were made, but some didn't settle or moved atoms too far out for this cell.", "This Hf has no valence electron left to give once the defect's charge is 0, so at +2 the further holes are on the host's atoms."]}, "run_times": ["HSE06 single point, with a search for lower states, in our DFT code, 2 runs (48 atoms): 146 to 233 s each on 8 vCPUs (AMD EPYC).", "HSE06 relaxation, with a search for lower states, in our DFT code, 7 runs (48 atoms): 101 to 977 s each on 8 vCPUs (AMD EPYC, Intel Xeon).", "HSE06 band edges of the host in our DFT code (6 atoms): 10 s on 16 vCPUs (AMD EPYC).", "HSE06 relaxation of the host's own cell in our DFT code (6 atoms): 11 s on 8 vCPUs (AMD EPYC).", "HSE06 band edges of the host in our DFT code (6 atoms): 81 s on 8 vCPUs (Intel Xeon).", "DD-RSH-CAM single point, with a search for lower states, in our DFT code, 2 runs (48 atoms): 196 to 852 s each on 8 vCPUs (AMD EPYC, Intel Xeon).", "DD-RSH-CAM relaxation, with a search for lower states, in our DFT code, 7 runs (48 atoms): 168 to 2,186 s each on 8 vCPUs (AMD EPYC, Intel Xeon).", "DD-RSH-CAM band edges of the host in our DFT code (6 atoms): 13 s on 16 vCPUs (AMD EPYC).", "DD-RSH-CAM relaxation of the host's own cell in our DFT code (6 atoms): 17 s on 8 vCPUs (AMD EPYC).", "DD-RSH-CAM band edges of the host in our DFT code (6 atoms): 32 s on 8 vCPUs (Intel Xeon).", "HSE06 single point of a reference in our DFT code, 2 runs (2 atoms): 16 to 21 s each on 8 vCPUs (AMD EPYC).", "r²SCAN+rVV10 single point, with a search for lower states, in our DFT code, 3 runs (48 atoms): 47 to 212 s each on 8 vCPUs (AMD EPYC, Intel Xeon).", "r²SCAN+rVV10 single point of a reference in our DFT code, 2 runs (2 atoms): 3 to 7 s each on 8 vCPUs (AMD EPYC)."]}